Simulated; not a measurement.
{"formula": "MnTaO4", "space_group": "C2/m", "property": "orbital make-up of the electronic states", "method": {"name": "r²SCAN+U (U = 1.7 eV on Mn), with Löwdin's projections of the states", "program": "our DFT code", "known_error": "In our tests on eleven compounds of Cr to Ni, VASP's U, which acts on other orbitals than our DFT code's, gave the d states 1 to 9 points more of the valence edge, in one made the lowest empty state another band's, and moved the d states' centre up by up to 0.4 eV and the anion's p down by up to 0.6 in the five where those were compared, while another choice of orbitals often changes a share by 10 to 60% of itself."}, "notes": ["Our DFT code projects the states on free atoms' orbitals, made orthogonal by Löwdin's method, and our own script averages over energy, so counts and shares are approximate.", "A shell's centre is the mean energy of the middle 80% of its filled states, over all its element's atoms, and its marks are the means around their 10% and 90% points. Its count includes its share of the bonds, so a formally empty shell has one too.", "What a shell has below the lowest energy that is counted, as in the 2s bands of N, O and F, is left out, so its count can be short.", "Energies are from the valence-band top, and states are counted down to −12 eV. A shell may have gaps between its marks, so its centre is a mean and needn't be a level. Weight in a distant band can pull a mark far out, and the centre too.", "The U lowers the filled states of the shell that it acts on and raises the empty ones, so these figures depend on its size.", "The shares of the highest filled and the lowest empty state are means over any states that are degenerate with them. Those within 0.3 eV can differ, since a flatter band nearby can outweigh that state.", "The rest of the states lies in shells that aren't named, such as most elements' outer s, or in no orbital, as between the atoms. Most metals' empty p shells aren't projected on, so their neighbours' counts and shares take in part of that weight.", "These states are calculated without spin–orbit coupling, which would split Ta 5d.", "The remaining notes are on the crystal's structure and ground state.", "In our tests on oxides, the gap in r²SCAN with a U missed measured ones by 0.5 eV on average, and was about as often too wide as too narrow.", "r²SCAN+U can choose the wrong magnetic order, or give one to a crystal that really has none."], "caution": "The crystal's structure or ground state is in some doubt; see the notes after the results.", "structure": {"cell": {"a": 13.091, "b": 3.828, "c": 6.505, "beta": 109.33}, "sites": [["Mn", "4i", 0.1972, 0, 0.3207], ["Ta", "4i", 0.1019, 0, 0.7234], ["O", "4i", 0.05, 0, 0.3623], ["O", "4i", 0.144, 0, 0.0217], ["O", "4i", 0.251, 0, 0.6372], ["O", "4i", 0.371, 0, 0.3021]], "relaxed_in": "r²SCAN+U (U = 1.7 eV on Mn)", "starting_structure": "a calculated one from the Alexandria database"}, "values": {"filled_shells": {"Mn 3d": {"electrons_per_atom": 4.9, "centre_eV": -3.62, "lower_mark_eV": -6.0, "upper_mark_eV": -0.9}, "Ta 5d": {"electrons_per_atom": 2.3, "centre_eV": -4.41, "lower_mark_eV": -6.0, "upper_mark_eV": -2.2}, "O 2p": {"electrons_per_atom": 5.0, "centre_eV": -3.36, "lower_mark_eV": -5.8, "upper_mark_eV": -1.3}}, "shares_within_0.3_eV_of_the_valence_band_top_percent": {"O 2p": 53, "Mn 3d": 40, "Ta 5d": 3, "the rest": 4}, "shares_within_0.3_eV_of_the_conduction_band_bottom_percent": {"Mn 3d": 56, "O 2p": 31, "Ta 5d": 4, "the rest": 9}, "shares_of_the_highest_filled_state_percent": {"O 2p": 58, "Mn 3d": 36, "Ta 5d": 2, "the rest": 4}, "shares_of_the_lowest_empty_state_percent": {"Mn 3d": 57, "O 2p": 28, "Ta 5d": 5, "the rest": 11}}, "ground_state": {"method": "r²SCAN+U", "program": "our DFT code", "energy_above_hull_meV_per_atom": 23, "magnetic_order": "antiferromagnetic"}, "notes_on_the_results": {"notes": ["The remaining notes are on the crystal's structure and ground state.", "The crystal lies 23 meV per atom above another structure of this formula, one from the Materials Project in space group P-1.", "The electrons with a U may settle in several states, and this is the lowest that a search found in this cell."]}, "run_times": {"this_property": ["Our DFT code, r²SCAN+U single point with density of states (12 atoms, 196 k-points, 2,025-point k-mesh for the density of states, spin-polarised): 2.0 min on 16 vCPUs (AMD EPYC)."]}}